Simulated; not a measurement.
{"formula": "Pr(NO3)3·6H2O", "space_group": "P-1", "property": "Bader charges", "method": {"name": "r²SCAN+rVV10, with Bader's analysis of the density", "program": "our DFT code", "known_error": "In our tests on ten compounds of lanthanides with 4f in the core, our DFT code's charge on the lanthanide was 0.03 to 0.08 e higher than VASP's, and no other element's differed by more."}, "notes": ["Sites are numbered by element in the order of the structure's list, and are given only where an element's atoms differ by 0.05 e or more.", "A Bader charge is not an oxidation state: in a salt it's usually smaller, and in an alloy it also counts how the atoms share the space.", "Our own script averages the atoms' charges, and gives any maximum of the density on a bond between two like atoms of a non-metal or metalloid to those atoms.", "The remaining notes are on the crystal's structure and ground state.", "Pr is calculated as trivalent, with its 4f electrons held in the core, so their moment and levels are left out. Its PAW file is pslibrary's, regenerated with an added f projector that was set by agreement with VASP.", "Pr's filled 4f level can really lie above the anions' bands, and narrow the gap greatly.", "The gap in r²SCAN+rVV10 is usually too narrow, unless a real 4f level lies inside it."], "structure": {"cell": {"a": 6.558, "b": 8.987, "c": 11.583, "alpha": 69.11, "beta": 88.39, "gamma": 70.72}, "sites": [["N", "2i", 0.0629, 0.1636, 0.0065], ["N", "2i", 0.0712, 0.1656, 0.6739], ["N", "2i", 0.1818, 0.2671, 0.3154], ["H", "2i", 0.2044, 0.5348, 0.991], ["H", "2i", 0.2199, 0.5331, 0.4828], ["H", "2i", 0.2455, 0.8413, 0.4378], ["H", "2i", 0.2756, 0.834, 0.88], ["H", "2i", 0.3, 0.7533, 0.2129], ["H", "2i", 0.3652, 0.8957, 0.1121], ["H", "2i", 0.3945, 0.3595, 0.0281], ["H", "2i", 0.3856, 0.6784, 0.6332], ["H", "2i", 0.4105, 0.3585, 0.5429], ["H", "2i", 0.3973, 0.663, 0.7742], ["H", "2i", 0.4285, 0.8932, 0.4745], ["H", "2i", 0.4582, 0.871, 0.7981], ["Pr", "2i", 0.1948, 0.4031, 0.7742], ["O", "2i", 0.0024, 0.0727, 0.098], ["O", "2i", 0.0275, 0.0736, 0.6295], ["O", "2i", 0.0664, 0.6935, 0.0634], ["O", "2i", 0.0754, 0.6991, 0.3235], ["O", "2i", 0.0932, 0.3382, 0.3895], ["O", "2i", 0.1024, 0.3379, 0.203], ["O", "2i", 0.2545, 0.1164, 0.979], ["O", "2i", 0.2589, 0.1334, 0.7193], ["O", "2i", 0.2857, 0.4481, 0.9596], ["O", "2i", 0.2979, 0.4492, 0.5614], ["O", "2i", 0.3406, 0.1356, 0.3505], ["O", "2i", 0.3914, 0.6015, 0.7197], ["O", "2i", 0.3891, 0.7952, 0.4842], ["O", "2i", 0.4195, 0.7803, 0.8588], ["O", "2i", 0.4219, 0.7809, 0.1734]], "relaxed_in": "r²SCAN+rVV10", "starting_structure": "a measured one from the Crystallography Open Database"}, "values": {"mean_charges_e": {"N": 0.89, "H": 0.64, "Pr": 2.37, "O": -0.85}, "charges_of_unlike_sites_e": {"O1": -0.53, "O2": -0.49, "O3": -0.61, "O4": -0.65, "O5": -0.59, "O6": -0.59, "O7": -0.58, "O8": -0.57, "O9": -1.28, "O10": -1.27, "O11": -0.54, "O12": -1.29, "O13": -1.23, "O14": -1.23, "O15": -1.25}, "mean_basin_volumes_Å3": {"N": 5.7, "H": 1.8, "Pr": 16.1, "O": 16.1}}, "ground_state": {"method": "r²SCAN+rVV10", "program": "our DFT code", "energy_above_hull_meV_per_atom": 0, "magnetic_order_without_4f_moments": "none"}, "run_times": {"this_property": ["Our DFT code, r²SCAN+rVV10 single point with Bader charges (62 atoms, 72 k-points): 30 s on 16 vCPUs (AMD EPYC)."]}}